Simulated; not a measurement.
{"formula": "K2TlYCl6", "space_group": "P2_1/c", "property": "orbital make-up of the electronic states", "method": {"name": "r²SCAN+rVV10, with Löwdin's projections of the states", "program": "our DFT code", "known_error": "In our tests on 61 crystals, our DFT code and VASP agreed within 0.05 eV on a centre and 1 point on a share nine times in ten, but another choice of orbitals often changes a share by 10 to 60% of itself, and typically moves a centre by 0.1 eV, or by 0.3 for an early metal's d and 0.7 for a metal's p."}, "notes": ["Our DFT code projects the states on free atoms' orbitals, made orthogonal by Löwdin's method, and our own script averages over energy, so counts and shares are approximate.", "A shell's centre is the mean energy of the middle 80% of its filled states, over all its element's atoms, and its marks are the means around their 10% and 90% points. Its count includes its share of the bonds, so a formally empty shell has one too.", "Energies are from the valence-band top, and states are counted down to −17 eV. A shell may have gaps between its marks, so its centre is a mean and needn't be a level. Weight in a distant band can pull a mark far out, and the centre too.", "The shares of the highest filled and the lowest empty state are means over any states that are degenerate with them. Those within 0.3 eV can differ, since a flatter band nearby can outweigh that state.", "The rest of the states lies in shells that aren't named, such as most elements' outer s, or in no orbital, as between the atoms. Most metals' empty p shells aren't projected on, so their neighbours' counts and shares take in part of that weight.", "The d shell of Y is wide enough to take in part of the neighbours' states, so its weight in the filled states can be too high.", "These states are calculated without spin–orbit coupling, which would split Tl 6p.", "The remaining notes are on the crystal's structure and ground state.", "The gap of a halide in r²SCAN+rVV10 is typically 25 to 35% too narrow, by our tests.", "With spin–orbit coupling a gap in r²SCAN+rVV10 is usually too narrow, so it needn't be nearer the real one than the gap without."], "values": {"filled_shells": {"K 3p": {"electrons_per_atom": 6.0, "centre_eV": -11.76, "lower_mark_eV": -11.8, "upper_mark_eV": -11.7}, "Tl 6s": {"electrons_per_atom": 1.9, "centre_eV": -2.76, "lower_mark_eV": -4.2, "upper_mark_eV": -0.1}, "Tl 6p": {"electrons_per_atom": 0.7, "centre_eV": null, "lower_mark_eV": null, "upper_mark_eV": -1.4}, "Y 4d": {"electrons_per_atom": 1.6, "centre_eV": null, "lower_mark_eV": null, "upper_mark_eV": -1.6}, "Cl 3p": {"electrons_per_atom": 5.6, "centre_eV": -1.66, "lower_mark_eV": -2.6, "upper_mark_eV": -0.9}}, "shares_within_0.3_eV_of_the_valence_band_top_percent": {"Cl 3p": 64, "Tl 6s": 31, "Y 4d": 2, "the rest": 2}, "shares_within_0.3_eV_of_the_conduction_band_bottom_percent": {"Y 4d": 46, "Tl 6p": 37, "Cl 3p": 4, "the rest": 13}, "shares_of_the_highest_filled_state_percent": {"Cl 3p": 66, "Tl 6s": 32, "the rest": 2}, "shares_of_the_lowest_empty_state_percent": {"Tl 6p": 42, "Y 4d": 38, "Cl 3p": 3, "the rest": 17}}, "structure": {"cell": {"a": 7.26, "b": 8.028, "c": 12.27, "beta": 122.02}, "sites": [["K", "4e", 0.2032, 0.0881, 0.7416], ["Tl", "2a", 0, 0, 0], ["Y", "2d", 0.5, 0, 0.5], ["Cl", "4e", 0.148, 0.1653, 0.4455], ["Cl", "4e", 0.2664, 0.723, 0.4166], ["Cl", "4e", 0.4182, 0.0682, 0.2686]], "relaxed_in": "r²SCAN+rVV10", "starting_structure": "a calculated one from the Alexandria database"}, "ground_state": {"method": "r²SCAN+rVV10", "program": "our DFT code", "energy_above_hull_meV_per_atom": 34, "magnetic_order": "none"}, "notes_on_the_results": {"notes": ["Part of Tl 6p lies far down, among the s bands, which pull its lower mark down to −13.9 eV, and can pull its centre too, which comes out at −4.56 eV, so neither is given as a value.", "Part of Y 4d lies far down, among the s bands, which pull its lower mark down to −13.9 eV, and can pull its centre too, which comes out at −3.71 eV, so neither is given as a value.", "The highest energy at which K 3p holds most of the states is −11.63 eV, and the next band begins 2.25 eV above that."]}, "run_times": {"this_property": ["Our DFT code, r²SCAN+rVV10 single point with density of states (20 atoms, 36 k-points, 336-point k-mesh for the density of states): 55 s on 16 vCPUs (Intel Xeon)."]}}